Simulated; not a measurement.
{"formula": "C18H10Cl6N4", "space_group": "C2/c", "property": "electric field gradients and quadrupole couplings", "method": {"name": "r²SCAN+rVV10", "program": "dft", "known_error": "In our tests on 74 crystals, 83 quadrupole couplings of various elements lay typically 10% from the measured ones, and within 25% four times in five, though small ones can be far off."}, "notes": ["The gradients are for atoms at rest. Vzz is the tensor's principal value of largest size. A coupling is the size of eQVzz/h, for the isotope's tabulated quadrupole moment Q (Stone, IAEA, INDC(NDS)-0833, 2021). A site's number counts its element's sites in the structure's order.", "Our tests had no ²H, and no ¹⁴N in a molecule. Where water or a CH₃, NH₃ or NH₄ group turns, a measured coupling is an average, and can be far smaller."], "caution": "The crystal's structure or ground state is in some doubt; see the notes after the results.", "values": {"sites": {"C1": {"Vzz_1e21_V_per_m2": 2.77, "asymmetry": 0.34}, "C2": {"Vzz_1e21_V_per_m2": 3.08, "asymmetry": 0.71}, "C3": {"Vzz_1e21_V_per_m2": 2.52, "asymmetry": 0.08}, "C4": {"Vzz_1e21_V_per_m2": 2.8, "asymmetry": 0.35}, "C5": {"Vzz_1e21_V_per_m2": 3.05, "asymmetry": 0.21}, "C6": {"Vzz_1e21_V_per_m2": 3.56, "asymmetry": 0.07}, "C7": {"Vzz_1e21_V_per_m2": -5.01, "asymmetry": 0.02}, "C8": {"Vzz_1e21_V_per_m2": 3.04, "asymmetry": 0.67}, "C9": {"Vzz_1e21_V_per_m2": 2.92, "asymmetry": 0.21}, "H1": {"Vzz_1e21_V_per_m2": 2.78, "asymmetry": 0.07, "isotope": "2H", "quadrupole_coupling_size_MHz": 0.192, "highest_NQR_line_MHz": 0.147}, "H2": {"Vzz_1e21_V_per_m2": 2.29, "asymmetry": 0.07, "isotope": "2H", "quadrupole_coupling_size_MHz": 0.158, "highest_NQR_line_MHz": 0.121}, "H3": {"Vzz_1e21_V_per_m2": 2.87, "asymmetry": 0.06, "isotope": "2H", "quadrupole_coupling_size_MHz": 0.198, "highest_NQR_line_MHz": 0.152}, "H4": {"Vzz_1e21_V_per_m2": 2.81, "asymmetry": 0.07, "isotope": "2H", "quadrupole_coupling_size_MHz": 0.194, "highest_NQR_line_MHz": 0.149}, "H5": {"Vzz_1e21_V_per_m2": 2.82, "asymmetry": 0.07, "isotope": "2H", "quadrupole_coupling_size_MHz": 0.195, "highest_NQR_line_MHz": 0.15}, "N1": {"Vzz_1e21_V_per_m2": -9.88, "asymmetry": 0.27, "isotope": "14N", "quadrupole_coupling_size_MHz": 4.88, "highest_NQR_line_MHz": 3.99}, "N2": {"Vzz_1e21_V_per_m2": -9.86, "asymmetry": 0.27, "isotope": "14N", "quadrupole_coupling_size_MHz": 4.87, "highest_NQR_line_MHz": 3.98}, "Cl1": {"Vzz_1e21_V_per_m2": 37.5, "asymmetry": 0.02, "Vzz_axis": "towards a neighbouring C", "isotope": "35Cl", "quadrupole_coupling_size_MHz": 74.0, "highest_NQR_line_MHz": 37.0}, "Cl2": {"Vzz_1e21_V_per_m2": 37.2, "asymmetry": 0.02, "Vzz_axis": "towards a neighbouring C", "isotope": "35Cl", "quadrupole_coupling_size_MHz": 73.6, "highest_NQR_line_MHz": 36.8}, "Cl3": {"Vzz_1e21_V_per_m2": 37.3, "asymmetry": 0.03, "Vzz_axis": "towards a neighbouring C", "isotope": "35Cl", "quadrupole_coupling_size_MHz": 73.6, "highest_NQR_line_MHz": 36.8}}}, "structure": {"cell": {"a": 18.112, "b": 5.519, "c": 18.988, "beta": 98.38}, "sites": [["C", "8f", 0.0002, 0.179, 0.4444], ["C", "8f", 0.0507, 0.3355, 0.3501], ["C", "8f", 0.0547, 0.007, 0.9542], ["C", "8f", 0.0565, 0.1865, 0.0078], ["C", "8f", 0.1069, 0.1659, 0.3553], ["C", "8f", 0.1101, 0.0129, 0.9086], ["C", "8f", 0.1403, 0.331, 0.6548], ["C", "8f", 0.1603, 0.3618, 0.9734], ["C", "8f", 0.1643, 0.1972, 0.9196], ["H", "8f", 0.047, 0.4757, 0.3096], ["H", "8f", 0.1037, 0.4395, 0.6163], ["H", "8f", 0.1481, 0.17, 0.3194], ["H", "8f", 0.2009, 0.5072, 0.9833], ["H", "8f", 0.2077, 0.2091, 0.8861], ["N", "8f", 0.0017, 0.3444, 0.1063], ["N", "8f", 0.1079, 0.3589, 0.0168], ["Cl", "8f", 0.0844, 0.1536, 0.7041], ["Cl", "8f", 0.1961, 0.1445, 0.6074], ["Cl", "8f", 0.1975, 0.4681, 0.2119]], "relaxed_in": "r²SCAN+rVV10", "starting_structure": "a measured one from the Crystallography Open Database"}, "ground_state": {"method": "r²SCAN+rVV10", "program": "dft", "energy_above_hull_meV_per_atom": 277, "magnetic_order": "none"}, "notes_on_the_results": {"notes": ["By Löwdin's projections, Cl1's p orbital along the axis of Vzz holds 1.25 electrons, and the two across it 1.94 each on average; Cl2's p orbital along the axis of Vzz holds 1.26 electrons, and the two across it 1.95 each on average; Cl3's p orbital along the axis of Vzz holds 1.25 electrons, and the two across it 1.94 each on average. These counts move charge from anions to cations, so they compare only between sites with like neighbours, and to about 0.03 electron. In our tests such counts followed large changes of a gradient, but not always those of about 10%.", "The remaining notes are on the crystal's structure and ground state.", "In our tests on crystals of molecules, so narrow a gap in r²SCAN+rVV10 was typically 25 to 40% narrower than HSE06's, which may itself be too narrow."]}, "run_times": {"this_property": ["r²SCAN+rVV10 single point with electric field gradients (76 atoms, 40 k-points): 38 s on 16 vCPUs (Intel Xeon).", "r²SCAN+rVV10 single point (76 atoms, 40 k-points): 37 s on 16 vCPUs (Intel Xeon).", "Together these used 20 vCPU-minutes."]}}